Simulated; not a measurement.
{"formula": "Cs2AgScI6", "space_group": "Fm-3m", "property": "refractive index and optical absorption", "method": {"name": "r²SCAN+rVV10 by independent particles, moved to HSE06's gap, without excitons, local fields, phonons or spin–orbit coupling", "program": "dft", "known_error": "In our tests on 54 crystals with direct gaps over 1.2 eV, it missed the refractive index measured below the gap by 3% on average, while Abbe numbers were about a quarter too high, and absorption near the edge was often only half the measured."}, "notes": ["If p, d or f levels of I form a band edge, spin–orbit coupling mixes them, which can brighten a weak or forbidden transition, though not one that parity forbids.", "The onsets share the error of HSE06's gap. In our tests on 80 compounds of Cu or Ag, HSE06 missed the measured gap by 0.35 eV on average, and was usually too narrow.", "The remaining notes are on the crystal's structure and ground state.", "r²SCAN+rVV10 puts Cu's and Ag's filled d levels too high, so such a compound's gap is typically 1 to 2 eV too narrow, and can close.", "With spin–orbit coupling a gap in r²SCAN+rVV10 is usually too narrow, so it needn't be nearer the real one than the gap without."], "caution": "Some of these results are doubtful; see the notes after them.", "values": {"refractive_index_at_long_wavelengths": 2.11, "electronic_permittivity": 4.44, "refractive_index_at_589_nm": 2.24, "abbe_number": 9.7, "onset_of_direct_absorption_at_1_per_μm_eV": 3.19, "onset_above_band_gap_eV": 0.06, "onset_of_direct_absorption_at_10_per_μm_eV": 3.26, "direct_absorption_at_589_nm_per_μm": 0, "efficiency_of_an_ideal_solar_cell_0.5_μm_thick_by_direct_absorption_percent": 2.8}, "structure": {"cell": {"a": 11.728}, "sites": [["Cs", "8c", 0.25, 0.25, 0.25], ["Ag", "4a", 0, 0, 0], ["Sc", "4b", 0.5, 0.5, 0.5], ["I", "24e", 0.2546, 0, 0]], "relaxed_in": "r²SCAN+rVV10", "starting_structure": "a calculated one from the Open Quantum Materials Database"}, "ground_state": {"method": "r²SCAN+rVV10", "program": "dft", "energy_above_hull_meV_per_atom": 21, "magnetic_order": "none"}, "notes_on_the_results": {"notes": ["Every transition is moved up by 0.62 eV, which makes the least direct gap 3.17 eV, as in HSE06. The band gap in HSE06 is 3.13 eV, and without phonons nothing is absorbed between the two.", "The transition across r²SCAN+rVV10's least direct gap, at X, is forbidden or nearly so: its Kane energy 2|p|²/m is under 0.01 eV. The first transition at that point whose mean Kane energy is 1 eV or more lies 0.61 eV higher. But absorption is strong just above that gap, so the transition across the least direct gap doesn't describe the edge.", "Up to 10 eV, the mean ε₂, smoothed by 0.1 eV, has peaks of 6.3 at 4.2 eV, 6.1 at 7.3 eV and 4.5 at 9.5 eV.", "Sunlight (AM1.5G) offers 1.2 mA/cm² above the band gap of 3.13 eV, of which a film 500 nm thick on a mirror, with no reflection at its front, absorbs 1.1. With only the radiative loss of a perfect absorber with that gap, a film's efficiency would be 2.8%.", "Spin–orbit coupling, which is left out, narrows the least direct gap by 0.07 eV, and may move the onsets by as much."]}, "run_times": {"this_property": ["HSE06 single point with band energies (10 atoms, 3×3×3 k-mesh, bands at 4 k-points): 17 s on 16 vCPUs (Intel Xeon).", "r²SCAN+rVV10 single point with independent-particle optics (10 atoms, 4×4×4 k-mesh, 148 bands, k·p interpolation between the k-points): 70 s on 4 vCPUs (Intel Xeon).", "r²SCAN+rVV10 single point with independent-particle optics (10 atoms, 4×4×4 k-mesh, 1 k-point for the optics, 32 empty bands): 23 s on 4 vCPUs (Intel Xeon).", "Together these used 11 vCPU-minutes."]}}